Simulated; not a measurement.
{"formula": "Y3ONS2", "space_group": "C2/m", "property": "Seebeck coefficient against doping and temperature", "of": {"carriers": "holes"}, "method": {"name": "Boltzmann equation at a constant relaxation time, on HSE06's bands with spin–orbit coupling, as our own script fitted them to its levels and r²SCAN's", "program": "The DFT code and BoltzTraP2 26.3.1", "known_error": "In our only tests with gaps over 1 eV in r²SCAN, on three oxides and TiCoSb, whose gaps reach 2.2 eV, it fell short of all 14 measured coefficients, typically by a third. Our checks add no k-points between the lines that a note describes, so a value can occasionally be off by several times what they show, above all where many bands cross near an edge, as in a supercell."}, "notes": ["Each mass is that of one parabolic band with as many holes and the same conductivity or Seebeck coefficient.", "The values without an axis are for grains of all orientations side by side. In so low a symmetry the axes are the conductivity's principal ones, which are found anew at each doping and temperature.", "While one sign of carrier conducts, the coefficient depends on how the relaxation time changes with energy, and not on its length. The second set of values has scattering in proportion to the density of states, which in doped crystals missed measurements by more, nearly always falling short, and sometimes had the wrong sign.", "The highest power factor is sought among the dopings of 10¹⁷ to 10²¹ per cm³ that give the coefficient the carriers' own sign, and leave the Fermi level within 0.5 eV of the gap.", "Doping only moves the Fermi level in the static crystal's bands, which is crude at 10²¹ per cm³. Phonon drag and polarons are left out, and whether the crystal can be so doped or so heated isn't calculated.", "The remaining notes are on the crystal's structure and ground state.", "The gap in r²SCAN is typically 20 to 30% too narrow, by our tests."], "values": {"net_doping_per_cm3": [1e+18, 1e+19, 1e+20, 1e+21], "seebeck_coefficient_microvolt_per_K": {"300 K": [547, 350, 163, 44], "600 K": [636, 438, 244, 94], "900 K": [700, 502, 307, 139]}, "seebeck_coefficient_with_scattering_by_density_of_states_microvolt_per_K": {"300 K": [509, 312, 130, -8], "600 K": [586, 388, 194, 17], "900 K": [636, 437, 241, 55]}, "seebeck_coefficient_by_axis_microvolt_per_K": {"best conducting": {"300 K": [544, 347, 160, 43], "600 K": [632, 434, 241, 86], "900 K": [692, 494, 299, 126]}, "second": {"300 K": [548, 351, 165, 45], "600 K": [639, 441, 248, 101], "900 K": [708, 510, 315, 150]}, "third": {"300 K": [568, 369, 174, 53], "600 K": [653, 455, 262, 126], "900 K": [736, 538, 344, 187]}}, "conductivity_over_relaxation_time_1e18_per_ohm_m_s": {"300 K": [0.026, 0.26, 2.5, 19], "600 K": [0.022, 0.22, 2.2, 16], "900 K": [0.017, 0.17, 1.7, 13]}, "conductivity_over_relaxation_time_by_axis_1e18_per_ohm_m_s": {"best conducting": {"300 K": [0.052, 0.52, 4.9, 36], "600 K": [0.043, 0.43, 4.2, 30], "900 K": [0.032, 0.32, 3.1, 23]}, "second": {"300 K": [0.022, 0.22, 2.1, 16], "600 K": [0.019, 0.19, 1.9, 14], "900 K": [0.015, 0.15, 1.5, 12]}, "third": {"300 K": [0.0048, 0.048, 0.49, 4.2], "600 K": [0.0047, 0.046, 0.46, 3.8], "900 K": [0.004, 0.04, 0.39, 3.4]}}, "fermi_level_below_the_valence_band_top_eV": {"300 K": [-0.1, -0.04, 0.03, 0.21], "600 K": [-0.26, -0.14, -0.01, 0.17], "900 K": [-0.46, -0.28, -0.09, 0.13]}, "conductivity_mass_in_electron_masses": {"300 K": [1.1, 1.1, 1.1, 1.5], "600 K": [1.3, 1.3, 1.3, 1.8], "900 K": [1.6, 1.6, 1.7, 2.2]}, "seebeck_mass_in_electron_masses": {"300 K": [1.5, 1.5, 1.5, 1.5], "600 K": [1.5, 1.5, 1.5, 1.7], "900 K": [1.7, 1.7, 1.7, 1.8]}, "highest_power_factor_over_relaxation_time_1e10_W_per_m_K2_s": {"300 K": 6.7, "600 K": 16, "900 K": 25}, "doping_at_that_power_factor_per_cm3": {"300 K": 1e+20, "600 K": 4e+20, "900 K": 7e+20}, "seebeck_coefficient_at_that_power_factor_microvolt_per_K": {"300 K": 154, "600 K": 150, "900 K": 160}, "gap_of_these_bands_eV": 3.23}, "structure": {"cell": {"a": 15.134, "b": 3.825, "c": 9.522, "beta": 99.54}, "sites": [["Y", "4i", 0.0524, 0, 0.2625], ["Y", "4i", 0.1967, 0, 0.672], ["Y", "4i", 0.3895, 0, 0.0555], ["O", "4i", 0.4599, 0, 0.8613], ["N", "4i", 0.0951, 0, 0.8055], ["S", "4i", 0.2152, 0, 0.1519], ["S", "4i", 0.3648, 0, 0.5302]], "relaxed_in": "r²SCAN", "starting_structure": "a calculated one, made by putting other elements into a structure from the Materials Project or the Crystallography Open Database and relaxing it with the learned potential PET-OMat"}, "ground_state": {"method": "r²SCAN", "program": "dft", "energy_above_hull_meV_per_atom": 7, "magnetic_order": "none"}, "notes_on_the_results": {"notes": ["The bands are r²SCAN's, corrected by a fit to HSE06's own levels at 37 k-points. Near the edges the fit misses a point that is left out of it by about 7 meV, on average.", "The bands have a gap of 3.23 eV, against a gap of 2.59 eV in r²SCAN with spin–orbit coupling.", "Within 0.3 eV of their top, the valence bands have maxima at the zone-boundary point k = (0, 0, 0.5) (one valley), at Γ (one valley, 0.15 eV lower) and at a point near k = (1, 0.37, −0.5) (2 valleys, 0.29 eV lower). Here k is in the reciprocal axes of the conventional cell. Valleys with a barrier of under 15 meV between them count as one. Where two bands cross, the interpolation can make the crossing look like a valley.", "The sums count the calculated bands' states within 1.2 eV of the band edges, with BoltzTraP2's limit on the Fermi function's argument (fd._FD_XMAX) set to 60. For the second set, our script finds the mean squared velocity at each energy in bins of 0.005 meV, on up to eight randomly shifted k-meshes.", "BoltzTraP2 interpolated the bands from 741 k-points that symmetry leaves distinct, and misses further points near the edges by about 1 meV. The crystal's lattice planes lie up to 9.4 Å apart, so each k-point near a band edge was put on a line of 12 across the zone, at right angles to those planes. As a check, the sums were repeated with lines of half as many, and with a Fourier series that is smoother from one line to the next, each time with other random shifts. That changes the given tables of Seebeck coefficients and conductivities by 1% or less, with a coefficient's size taken as at least 86 μV/K and at most 500."]}, "run_times": {"this_property": ["r²SCAN+SOC single point with band energies, 7 runs (14 atoms, 36 k-points): from 6 s (bands at 6 k-points) to 48 s (bands at 43 k-points) on 16 vCPUs, summing to 2.8 min.", "Gaussian-process model of a hybrid's correction to the bands, 3 runs: 2 s each on 4 vCPUs (AMD EPYC), summing to 6 s.", "HSE06+SOC single point with band energies, 2 runs (14 atoms, 15 k-points, light settings): 78 s (bands at 13 k-points) and 2.9 min (bands at 18 k-points) on 16 vCPUs (Intel Xeon).", "r²SCAN+SOC single point with band energies, 4 runs (14 atoms, 36 k-points): from 76 s to 88 s (both of those: bands at 98 k-points) on 16 vCPUs (Intel Xeon), summing to 5.4 min.", "BoltzTraP2, band interpolation and Boltzmann transport, 3 runs (14 atoms, 10 bands): from 12 s to 12 s (both of those: 741 irreducible k-points) on 4 vCPUs (AMD EPYC), summing to 36 s.", "BoltzTraP2, band interpolation and search for valleys (14 atoms, 10 bands, 357 irreducible k-points): 3 s on 4 vCPUs (AMD EPYC).", "Together these used 3.3 vCPU-hours."]}}